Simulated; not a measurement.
{"formula": "InAs", "space_group": "F-43m", "property": "relaxed structure and ground state", "method": {"name": "r²SCAN+rVV10", "program": "dft", "in_general": "The crystal is relaxed with density functional theory in a plane-wave PAW code, using r²SCAN+rVV10, with spin. That is r²SCAN, a meta-GGA functional, with the nonlocal rVV10 term for dispersion forces. DFT starts from a learned potential's guess (PET-MAD or PET-OMat) where that lies near the starting structure, and from the starting structure too where the guess goes far. A few collinear magnetic orders are tried wherever a moment survives, and the relaxation keeps the starting symmetry unless such an order lowers it. All this is at 0 K, for perfectly ordered crystals, without zero-point energy, spin–orbit coupling or a Hubbard U."}, "values": {"volume_Å3_per_atom": 28.13, "density_g_per_cm3": 5.6, "formation_energy_eV_per_atom": -0.36, "cohesive_energy_eV_per_atom": 3.21, "band_gap_eV": 0.13, "least_direct_gap_eV": 0.13, "magnetic_order": "none"}, "structure": {"cell": {"a": 6.083}, "sites": [["In", "4a", 0, 0, 0], ["As", "4c", 0.25, 0.25, 0.25]], "relaxed_in": "r²SCAN+rVV10", "starting_structure": "a measured one from the Crystallography Open Database", "before_relaxation": {"space_group": "F-43m", "cell": {"a": 6.048}, "sites": [["In", "4a", 0, 0, 0], ["As", "4c", 0.25, 0.25, 0.25]]}}, "measured": ["Measured at an unlisted temperature: a = 6.048 Å (Iandelli, Gazzetta Chimica Italiana 71, 58, 1941; COD 1537448). Cells that old were often given in kX units, and so may be 0.2% too short. The relaxed volume is 1.8% larger."], "notes_on_the_results": {"notes": ["Relaxed InAs: space group F-43m, 2 atoms in the primitive cell, 28.13 Å³ per atom, 5.60 g/cm³", "Neighbours: In has 4 As at 2.63 Å [InAs₄ tetrahedron]. As has 4 In at 2.63 Å.", "Formation energy: −0.360 eV per atom, from fcc In (space group Fm-3m) and grey As (space group R-3m).", "Magnetism: no moments survive from a start with parallel spins.", "Band gap (r²SCAN+rVV10): 0.13 eV, direct, at Γ."]}, "run_times": {"this_calculation": ["The learned potential PET-MAD, first guess at the structure, which DFT may not use (2 atoms): 10 s on 4 vCPUs (AMD EPYC).", "r²SCAN+rVV10 single point, 4 runs (2 atoms): from 2 s (6×6×6 k-mesh, light settings) to 12 s (6×6×6 k-mesh, spin-polarised) on 4 vCPUs (Intel Xeon), summing to 23 s.", "r²SCAN+rVV10 relaxation (2 atoms, 12×12×12 k-mesh, 4 steps): 22 s on 4 vCPUs (Intel Xeon).", "r²SCAN+rVV10 single point with band energies, 3 runs (2 atoms, 7×7×7 k-mesh): from 2 s (bands at 2 k-points) to 5 s (bands at 8 k-points) on 4 vCPUs (Intel Xeon), summing to 11 s.", "Together these used 4.4 vCPU-minutes."]}}